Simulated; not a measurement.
{"formula": "RbNiPdF6", "space_group": "C2", "property": "magnetic ground state among collinear orders", "method": {"name": "r²SCAN+U (U = 2.4 eV on Ni)", "program": "dft", "known_error": "On oxides and halides with a U in our tests, it told rightly whether a magnet has a net moment or is an antiferromagnet in 158 of 184, missed measured ordered moments by 0.3 μB on average, and gave an order to 10 of 11 that really have none. Its competing phases and elements may have used any of our builds. Put on one zero, their energies agreed within 0.13 meV per atom in nine of ten, but about one magnetic run in fifty ended in another state."}, "notes": ["The moments are spins alone, and a site's is that within a sphere whose radius is about 0.4 of its atom's shortest bond.", "A label such as F1 counts that element's sites, in the structure's order."], "caution": "Some of these results are doubtful; see the notes after them.", "values": {"magnetic_order": "ferromagnetic", "kind_of_order_is_decided_in_this_method": false, "net_moment_μB_per_formula_unit": 3.0, "magnetisation_T": 0.23, "site_moments_μB": {"Ni": 1.74, "Pd": 0.62, "F1": 0.03, "F2": 0.15, "F3": 0.04}, "list_of_orders": [{"order": "spins opposed in none of the Ni–Pd pairs at 3.07 Å, none at 3.10 Å, none at 6.07 Å and all of the Ni–Ni pairs at 6.18 Å", "energy_meV_per_magnetic_atom": 0.0}, {"order": "parallel spins", "energy_meV_per_magnetic_atom": 0}, {"order": "spins opposed in none of the Ni–Pd pairs at 3.07 Å, half at 3.10 Å, none at 6.07 Å and all of the Ni–Ni pairs at 6.18 Å", "energy_meV_per_magnetic_atom": 1.3}, {"order": "spins opposed in all of the Ni–Pd pairs at 3.07 Å, none at 3.10 Å, all at 6.07 Å and none of the Ni–Ni pairs at 6.18 Å", "energy_meV_per_magnetic_atom": 2.6}, {"order": "Ni opposed to Pd (spins opposed in all of the Ni–Pd pairs at 3.07 Å, all at 3.10 Å, all at 6.07 Å and none of the Ni–Ni pairs at 6.18 Å)", "energy_meV_per_magnetic_atom": 5.0}]}, "structure": {"cell": {"a": 5.421, "b": 9.144, "c": 6.179, "beta": 90.88}, "sites": [["Rb", "2a", 0, 0, 0], ["Ni", "2b", 0, 0.6672, 0.5], ["Pd", "2b", 0, 0.3309, 0.5], ["F", "4c", 0.1382, 0.4932, 0.6722], ["F", "4c", 0.1688, 0.8067, 0.6925], ["F", "4c", 0.179, 0.1801, 0.6691]], "relaxed_in": "r²SCAN+U (U = 2.4 eV on Ni)", "starting_structure": "a calculated one from the Alexandria database"}, "ground_state": {"method": "r²SCAN+U", "program": "dft", "energy_above_hull_meV_per_atom": 68}, "notes_on_the_results": {"notes": ["By their coarse meshes of k-points, the list's energies can be several meV off.", "The magnetic order is undecided, since the lowest states are too close to rank with confidence. One of them has opposed spins and no net moment, and the values are for another.", "This is the lowest state found from 14 collinear starts. The list's distances and energies, per Ni or Pd atom, are from rougher runs with fewer k-points, on the structure relaxed from parallel spins. With the full k-points, and relaxed only where that promised a gain, the best other state lies within 0.1 meV per Ni or Pd atom of it. In the rougher runs, an opposed order at +1.3 meV per Ni or Pd atom has a gap in r²SCAN+U that is 0.08 eV wider than parallel spins'. The list leaves out further states, from +1.3 up.", "The crystal has moments on Pd, which has no U, and in our tests on such compounds the gap in r²SCAN+U was typically a third of HSE06's."]}}